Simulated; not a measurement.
{"material": "amorphous SiO₂/largely crystalline HfO₂ with an oxide layer of In, at 10.9×10¹⁴ cations/cm²", "family": "thinner and thicker dipole layers between amorphous silica and largely crystalline hafnia", "design": {"dopant": "In", "codopant": null, "share": 50, "cations": 12}, "added_cations_1e14_per_cm2": {"In": 10.88}, "method": "Learned potentials made this structure. NEP89 quenched the two films, and PET-MAD relaxed them, and then, with every mass set to 25 u, melted the middle of the stack at 5000 K, held it at 3200 K for 4.5 ps, cooled it to 1400 K in 9 ps and then to 100 K, and relaxed it. r²SCAN at 500 eV (PAW, Γ point, dipole correction) then relaxed it for up to 12 steps, towards 0.12 eV/Å. Atoms tagged 0 stayed where the potentials put them, and those tagged 2 moved as one body. The undoped stacks' and crystalline oxides' values were calculated beforehand in the DFT code, with the same PAW files. A threshold shift is the vacuum step of a blank, which is the same stack with a layer of HfO₂, less this stack's. The blank's layer has as many cations as this one. What HSE06 adds to the blank is taken from a blank with eight. No cell was tested for whether bonds still join the silica to the hafnia.", "check_against_measurements": "At this dose the method failed its check. With La, Al and Y, mean shifts from the blank were 0.37 V off, where predicting no shift gives 0.29, though the three came out in the measured order. From the stack with no layer, which wasn't the check's zero, they were 0.20 V off. The measured values were interpolated or scaled from other doses, and the other elements and quantities are unchecked at this one. No measured shift was compared for In.", "limits": "There is no silicon channel, gate metal or fixed charge, and the layer was put at the interface by hand. The potentials have no explicit long-range electrostatics. PET-MAD's energies favour large dipoles more than r²SCAN's do, so it probably exaggerates differences between layers. The slab's free faces can set its gap. The melt's height is fixed by an assumed volume for each oxide, which the added thickness mostly repeats.", "note": "This is one small glass. Its step scatters from glass to glass by 0.6 to 1.2 V, depending on the layer, so only the mean of many is a prediction. A state's shares are as the DFT code divides it among the atoms, and another division would give other shares.", "zero_of_the_shifts": "The blank only adds HfO₂ to HfO₂, which should shift nothing, yet its vacuum step lies 0.41 ± 0.05 V from that of the stack with no layer, for an unknown cause. So the zero of these shifts is unsure by about that much, and those from the blank were mostly more negative than the measured ones. This layer's mean shift is negative from the blank and positive from the stack with no layer, so the calculation doesn't show which way it moves a threshold.", "threshold_shift_of_all_cells_V": {"mean": -0.212, "standard_error": 0.07, "cells": 126, "mean_from_the_stack_with_no_layer": 0.197}, "r2SCAN": {"vacuum_step_hafnia_less_silica_eV": -1.1, "slab_gap_eV": 2.336, "highest_filled_state_shares": {"Si": 0.0, "O": 0.95, "Hf": 0.05, "In": 0.01}, "lowest_empty_state_shares": {"Si": 0.04, "O": 0.56, "Hf": 0.01, "In": 0.39}, "threshold_shift_V": -0.83, "largest_force_left_eV_per_angstrom": 0.239, "dopants": {"In": {"effective_coordination_number": 4.85, "oxygen_bond_angstrom": 2.15, "share_of_its_oxygens_on_Si": 0.49, "share_of_its_oxygens_on_Hf": 0.43}}, "Si_O_Si_bridges": 38, "oxygens_on_one_Si": 20, "O_O_bonds": 0}, "structure_from_the_learned_potentials": {"cell_angstrom": [10.5, 10.5, 31.0], "elements": "Si Si O O Si O O Si O Si Si Si O O O O Si Si O O O O Si O O O O O Si O Si O O O O O Si O Si O Si O O O O O O O O O Si O Si Si Si Si O Si O O O O O Si Si O O O O O O Si O Hf O Hf O O O O O O O O O Hf O Hf Hf O O O O O O Hf Hf O Hf Hf O O O O O O Hf Hf O Hf Hf Hf O O Hf O Hf O O Hf O Hf O O Hf Hf O Hf O O O O O O Hf O O O O Hf O Hf O O O In O In O In O In O O O In O O O O O In In In In O O O O O O In In In", "tags": "011000010001101000101101010110100101011010111000000101110001111011010101222121111121211212211212111121122221112122212222222212112221112211221111111111111111111111111111111111", "positions_angstrom": [[4.136, 7.156, 6.664], [6.008, 1.85, 12.006], [7.247, 2.03, 10.882], [8.192, 3.64, 8.982], [0.783, 10.255, 6.316], [3.46, 0.611, 9.348], [5.888, 6.121, 8.882], [3.91, 6.364, 12.026], [10.328, 5.417, 8.261], [1.398, 2.364, 6.809], [1.23, 7.497, 6.235], [5.098, 5.744, 18.059], [4.369, 8.794, 16.218], [1.045, 3.868, 6.385], [3.564, 5.045, 11.175], [9.166, 0.664, 9.181], [3.33, 0.616, 7.74], [4.938, 7.411, 9.279], [9.571, 7.278, 17.148], [4.761, 0.127, 7.201], [6.265, 0.485, 12.812], [3.282, 3.445, 16.254], [5.347, 4.935, 7.86], [4.469, 1.75, 11.373], [4.253, 4.158, 8.77], [6.405, 6.674, 17.84], [7.31, 9.97, 7.417], [1.758, 6.083, 9.677], [9.213, 8.404, 11.297], [4.71, 5.647, 6.545], [8.549, 2.217, 9.909], [0.608, 2.029, 8.19], [0.932, 1.259, 5.68], [1.671, 1.399, 10.911], [3.703, 7.352, 8.223], [2.646, 7.371, 12.323], [5.804, 9.42, 7.485], [1.907, 3.56, 9.7], [9.866, 5.985, 16.119], [8.168, 1.87, 7.035], [0.889, 2.346, 9.819], [9.794, 10.191, 6.912], [0.879, 5.678, 15.719], [4.504, 8.86, 13.516], [6.928, 7.777, 14.012], [0.265, 6.257, 5.792], [1.03, 7.616, 7.864], [5.348, 8.243, 6.417], [2.071, 10.156, 7.334], [5.714, 8.797, 8.989], [7.937, 3.423, 7.409], [9.973, 2.631, 10.575], [8.584, 0.428, 7.659], [3.21, 0.86, 10.882], [2.859, 4.825, 9.709], [8.558, 7.507, 14.027], [6.418, 3.913, 7.232], [10.377, 4.962, 6.698], [2.784, 7.264, 5.807], [4.794, 7.347, 10.944], [10.221, 9.592, 11.738], [9.087, 7.316, 12.514], [9.169, 4.71, 16.909], [0.256, 6.779, 9.029], [3.003, 8.87, 12.792], [7.721, 8.879, 10.951], [2.973, 2.084, 7.111], [9.828, 7.569, 10.016], [0.846, 8.879, 5.465], [8.885, 6.168, 14.834], [8.918, 4.305, 6.454], [6.758, 0.872, 16.588], [3.583, 0.337, 25.471], [10.203, 7.335, 24.008], [6.069, 2.086, 23.708], [8.498, 5.722, 21.459], [6.066, 5.585, 23.715], [4.643, 9.026, 19.688], [9.385, 8.775, 14.658], [5.466, 1.405, 15.663], [3.014, 0.596, 17.056], [2.216, 9.732, 19.551], [0.818, 9.084, 23.715], [6.712, 5.544, 20.29], [0.815, 5.586, 23.721], [9.257, 2.738, 17.809], [2.083, 9.428, 13.983], [2.29, 2.086, 25.1], [5.722, 0.296, 20.009], [8.831, 3.834, 25.476], [8.792, 2.091, 23.512], [7.327, 7.341, 22.067], [9.684, 0.362, 21.701], [3.545, 2.092, 23.516], [7.066, 9.475, 20.548], [10.202, 3.835, 24.005], [3.188, 2.065, 21.426], [10.084, 0.517, 18.049], [0.841, 3.822, 20.168], [8.734, 2.283, 21.482], [6.068, 9.084, 23.712], [9.904, 2.27, 19.809], [10.051, 3.873, 21.856], [3.543, 9.083, 23.519], [3.581, 3.835, 25.474], [8.789, 5.584, 23.519], [2.289, 5.584, 25.104], [3.173, 9.145, 21.334], [0.757, 3.21, 17.517], [8.803, 8.804, 21.388], [2.288, 9.084, 25.103], [0.565, 0.388, 19.952], [8.831, 0.338, 25.466], [8.83, 7.335, 25.478], [7.538, 9.084, 25.1], [9.974, 7.204, 21.929], [10.206, 0.336, 23.999], [6.39, 3.834, 25.526], [3.54, 5.584, 23.518], [7.54, 2.086, 25.096], [3.58, 7.334, 25.473], [4.956, 0.336, 24.001], [6.392, 0.337, 25.526], [1.14, 3.834, 25.532], [3.38, 5.654, 21.197], [7.538, 5.584, 25.103], [7.375, 9.925, 16.341], [6.194, 3.58, 20.237], [1.143, 0.336, 25.526], [1.14, 7.337, 25.535], [6.39, 7.336, 25.528], [2.029, 0.328, 21.738], [0.047, 0.694, 15.332], [4.626, 0.317, 21.771], [4.952, 3.835, 24.0], [8.792, 9.081, 23.517], [4.719, 3.926, 21.696], [2.184, 7.328, 21.129], [0.818, 2.087, 23.712], [4.952, 7.333, 24.002], [4.533, 2.086, 19.83], [6.149, 7.513, 20.361], [7.522, 3.863, 21.813], [1.885, 2.074, 19.87], [1.905, 7.353, 17.914], [9.401, 9.612, 16.646], [7.918, 1.983, 16.581], [0.685, 7.232, 19.585], [4.463, 6.315, 19.475], [8.248, 5.872, 18.392], [2.202, 3.936, 21.655], [5.063, 7.232, 15.055], [5.945, 0.876, 18.045], [3.182, 9.904, 11.584], [7.914, 3.691, 18.968], [1.583, 1.902, 16.073], [4.583, 5.97, 13.445], [2.913, 1.628, 14.295], [10.015, 5.45, 19.759], [4.222, 5.991, 16.693], [5.898, 3.112, 13.032], [4.266, 2.258, 17.717], [3.899, 10.461, 15.093], [4.454, 3.025, 14.44], [3.199, 8.96, 17.917], [7.045, 1.689, 20.603], [8.264, 7.366, 19.864], [10.254, 9.03, 19.972], [5.267, 4.132, 18.316], [2.241, 5.044, 19.369], [4.65, 7.352, 21.835], [6.299, 9.02, 12.345], [2.204, 5.273, 17.2], [0.147, 10.133, 13.611]]}, "structure_after_r2SCAN": {"cell_angstrom": [10.5, 10.5, 31.0], "elements": "Si Si O O Si O O Si O Si Si Si O O O O Si Si O O O O Si O O O O O Si O Si O O O O O Si O Si O Si O O O O O O O O O Si O Si Si Si Si O Si O O O O O Si Si O O O O O O Si O Hf O Hf O O O O O O O O O Hf O Hf Hf O O O O O O Hf Hf O Hf Hf O O O O O O Hf Hf O Hf Hf Hf O O Hf O Hf O O Hf O Hf O O Hf Hf O Hf O O O O O O Hf O O O O Hf O Hf O O O In O In O In O In O O O In O O O O O In In In In O O O O O O In In In", "tags": "011000010001101000101101010110100101011010111000000101110001111011010101222121111121211212211212111121122221112122212222222212112221112211221111111111111111111111111111111111", "positions_angstrom": [[4.136, 7.156, 6.664], [6.019, 1.928, 11.914], [7.274, 1.912, 10.82], [8.192, 3.64, 8.982], [0.783, 10.255, 6.316], [3.46, 0.611, 9.348], [5.888, 6.121, 8.882], [3.985, 6.359, 12.031], [10.328, 5.417, 8.261], [1.398, 2.364, 6.809], [1.23, 7.497, 6.235], [5.447, 6.054, 17.648], [4.918, 9.222, 15.948], [1.045, 3.868, 6.385], [3.576, 5.05, 11.182], [9.166, 0.664, 9.181], [3.33, 0.616, 7.74], [4.938, 7.411, 9.279], [9.949, 7.685, 16.743], [4.761, 0.127, 7.201], [6.091, 0.576, 12.848], [3.589, 3.792, 15.919], [5.347, 4.935, 7.86], [4.5, 1.832, 11.264], [4.253, 4.158, 8.77], [6.763, 6.788, 17.025], [7.31, 9.97, 7.417], [1.745, 6.078, 9.7], [9.307, 8.635, 11.067], [4.71, 5.647, 6.545], [8.572, 2.2, 9.882], [0.608, 2.029, 8.19], [0.932, 1.259, 5.68], [1.702, 1.412, 10.953], [3.703, 7.352, 8.223], [2.741, 7.368, 12.365], [5.804, 9.42, 7.485], [1.925, 3.547, 9.706], [10.256, 6.374, 15.753], [8.168, 1.87, 7.035], [0.905, 2.334, 9.824], [9.794, 10.191, 6.912], [1.25, 6.09, 15.288], [4.687, 8.779, 13.359], [7.167, 8.018, 13.8], [0.265, 6.257, 5.792], [1.03, 7.616, 7.864], [5.348, 8.243, 6.417], [2.071, 10.156, 7.334], [5.714, 8.797, 8.989], [7.937, 3.423, 7.409], [9.987, 2.617, 10.567], [8.584, 0.428, 7.659], [3.254, 0.883, 10.882], [2.862, 4.821, 9.722], [8.797, 7.796, 13.762], [6.418, 3.913, 7.232], [10.377, 4.962, 6.698], [2.784, 7.264, 5.807], [4.839, 7.334, 10.928], [10.422, 9.734, 11.427], [9.188, 7.514, 12.232], [9.639, 5.102, 16.599], [0.256, 6.779, 9.029], [3.144, 8.876, 12.792], [7.826, 9.21, 10.808], [2.973, 2.084, 7.111], [9.769, 7.692, 9.812], [0.846, 8.879, 5.465], [9.182, 6.47, 14.547], [8.918, 4.305, 6.454], [7.217, 1.287, 16.254], [4.036, 0.739, 25.065], [10.656, 7.736, 23.601], [6.522, 2.487, 23.301], [8.956, 6.11, 21.045], [6.52, 5.986, 23.308], [5.075, 9.416, 19.323], [9.632, 9.099, 14.27], [5.889, 1.85, 15.416], [3.445, 0.928, 16.703], [2.641, 10.101, 19.171], [1.271, 9.485, 23.309], [7.206, 5.96, 19.765], [1.269, 5.987, 23.314], [9.684, 3.143, 17.415], [2.266, 9.557, 13.93], [2.743, 2.487, 24.693], [6.15, 0.68, 19.643], [9.285, 4.235, 25.07], [9.246, 2.492, 23.105], [7.793, 7.705, 21.674], [10.112, 0.763, 21.296], [3.998, 2.494, 23.109], [7.474, 9.871, 20.245], [10.656, 4.237, 23.598], [3.605, 2.428, 21.035], [10.613, 0.916, 17.609], [1.274, 4.208, 19.783], [9.159, 2.678, 21.085], [6.521, 9.486, 23.306], [10.315, 2.663, 19.405], [10.494, 4.26, 21.459], [3.997, 9.485, 23.112], [4.034, 4.236, 25.067], [9.243, 5.986, 23.113], [2.742, 5.985, 24.698], [3.598, 9.537, 20.946], [1.196, 3.604, 17.149], [9.241, 9.224, 20.983], [2.742, 9.485, 24.696], [0.998, 0.785, 19.538], [9.285, 0.739, 25.06], [9.283, 7.736, 25.071], [7.991, 9.485, 24.694], [10.424, 7.61, 21.489], [10.659, 0.737, 23.592], [6.844, 4.235, 25.119], [3.993, 5.986, 23.111], [7.993, 2.487, 24.69], [4.033, 7.736, 25.066], [5.409, 0.737, 23.595], [6.846, 0.738, 25.119], [1.593, 4.235, 25.125], [3.816, 6.026, 20.808], [7.991, 5.985, 24.696], [7.798, 10.316, 16.022], [6.62, 3.954, 19.821], [1.596, 0.738, 25.119], [1.593, 7.738, 25.129], [6.843, 7.737, 25.122], [2.446, 0.718, 21.344], [0.392, 1.004, 14.928], [5.042, 0.714, 21.393], [5.405, 4.236, 23.594], [9.245, 9.483, 23.111], [5.177, 4.375, 21.276], [2.634, 7.718, 20.748], [1.271, 2.488, 23.306], [5.406, 7.734, 23.595], [4.942, 2.446, 19.447], [6.578, 7.925, 20.038], [7.962, 4.29, 21.374], [2.308, 2.466, 19.474], [2.244, 7.731, 17.534], [9.828, 9.969, 16.26], [8.409, 2.362, 16.154], [1.09, 7.627, 19.24], [4.958, 6.737, 19.06], [8.599, 6.29, 17.98], [2.644, 4.313, 21.274], [5.507, 7.455, 14.998], [6.484, 1.312, 17.743], [3.305, 9.92, 11.562], [8.278, 4.015, 18.538], [1.957, 2.126, 15.754], [4.732, 5.908, 13.413], [3.283, 1.91, 13.976], [10.406, 5.829, 19.358], [4.417, 6.322, 16.408], [6.056, 3.286, 12.762], [4.69, 2.584, 17.3], [4.507, 10.849, 14.693], [4.562, 3.624, 14.062], [3.581, 9.308, 17.514], [7.44, 2.082, 20.293], [8.653, 7.834, 19.397], [10.659, 9.449, 19.549], [5.6, 4.463, 17.959], [2.666, 5.453, 19.015], [5.09, 7.728, 21.456], [6.37, 9.144, 12.141], [2.467, 5.581, 16.839], [0.477, 10.414, 13.23]]}, "run_times": ["melt and quench of 2 cells with the learned potential PET-MAD, 64 runs (174 atoms): 3,226 to 5,689 s each on 4 vCPUs (AMD EPYC, Intel Xeon).", "r²SCAN relaxation, 127 runs (174 atoms): 132 to 1,174 s each on 16 vCPUs (AMD EPYC, Intel Xeon).", "HSE06 single point, 4 runs (174 atoms): 539 to 1,012 s each on 16 vCPUs (AMD EPYC, Intel Xeon)."]}